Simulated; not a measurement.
{"subject": "A step of wet etching: the Si–Si bond of SiH(SiH₃)₂–SiH₃, attacked in water by HF₂⁻, with 2 further water molecules", "context": "The cluster is a free molecule that stands for one site of silicon, with no lattice to hold it. The etchant is met in buffered and dilute HF. Clusters and etchants are crossed systematically, so this needn't be a workable etch, and one step's rate isn't a film's etch rate.", "cluster_smiles": "[SiH3][SiH:1]([SiH3])[SiH3:2]", "etchant_smiles": "[F-:3].F", "numbered_atoms": "1 is the centre, 2 leaves it, and 3 or an atom like it attacks. Protons on N, O, S and halogens are free to move, so the names are of the starting forms.", "total_charge": -1, "method": {"search": "A learned potential (OrbMol-v2), with a correction for the solvent that we fitted to DFT, searched at random for the complexes, intermediates and saddles, with protons passing directly or by way of the other molecules. It kept only paths on which the named etchant breaks the named bond, though a water may bind the centre too, and which leave the cluster's other bonds whole. So an attack by another of the molecules, on another bond or on a capping group may be faster. Most of that search ran on a quicker network that we taught to copy the potential, which then refined the lowest. All structures are closed shells, so no path by way of radicals, or of the solid's own electrons and holes, was searched.", "structures_and_vibrations": "B3LYP-D4 in PySCF, in a C-PCM continuum of water with SMD's radii (but at least 2 Å for metals), then converged the lowest candidates, followed each saddle downhill to both its ends by relaxations in short steps, and gave the vibrations, by differences of its forces. Its basis is def2-SVP on H to F, and def2-TZVP on heavier atoms without the main groups' f functions, with diffuse functions on N, chalcogens and halogens. Every structure, vibration and energy here is from DFT or beyond. ", "energies": "Final energies are single points by PySCF, in the def2-TZVPD basis with density fitting, in SMD's continuum of water at 25 °C, with SMD18's radii for Br and I and at least 2 Å for each metal. Elements past Kr have def2's scalar-relativistic core potentials, and there is no other relativity, no spin–orbit coupling and no counterpoise correction. The second continuum is C-PCM, with 1.2 times the van der Waals radii (1.32 Å for H, and at least 2.4 Å for metals) and no surface tensions. The values in a vacuum are on the same structures. There most ions with two or more negative charges don't bind their last electrons, which only the basis holds in. CCSD(T) is a composite estimate of its basis limit in a vacuum, with ωB97M-V's solvation energy added: Hartree–Fock in quadruple zeta, MP2's correlation extrapolated from triple and quadruple zeta (both by PySCF), and Psi4's DLPNO-CCSD(T) less its local MP2 in triple zeta, with its normal cut-offs, but for a tight one on pairs and looser ones on triples. The bases are jun-cc-pV(n+d)Z for H, B to F and Al to Cl, cc-pwCVnZ for the d block, and aug-cc-pwCVnZ less its highest diffuse shell for the heavier p block, with core potentials from Cu on. The d block's outer cores and the heavier p block's d shells are correlated, and other cores are frozen. On 14 small reactions of ours, the local approximation was 0.014 eV (0.6% of their mean size) from canonical CCSD(T) on average, and at most 0.04 eV (3%), and bound every complex a little too weakly.", "charges_and_bond_orders": "Charges, Wiberg's bond orders (both in intrinsic atomic orbitals) and frontier levels are ωB97M-V's in SMD. Atoms are numbered by their lines in that point's own structure, and angles are in degrees.", "free_energies": "A free energy adds to each method's energy the zero-point and thermal terms of a rigid rotor and harmonic oscillator, with Grimme's free-rotor entropy for soft modes, at 1 mol/L. Each state is the lowest arrangement that was found for it, with no symmetry number or entropy of conformers, so values are for one bond. Changes of conformer and of hydrogen bonds, the moves of protons away from an intermediate's centre or within the reactants' and products' complexes, and a metal's uptake of water are all taken to be fast.", "barriers_and_rates": "The barrier is the largest rise in free energy along the path, from the separate reactants, their complex, or any intermediate that is reached before that rise's top. B3LYP-D4, with estimated thermal terms, judges which minima off the path are so reached. But where such a minimum seemed deep enough to raise the barrier, and its way in lay within about 30 kJ/mol of that top, ωB97M-V at 25 °C settles it for all methods. Every method's barrier is along the path that is lowest by ωB97M-V, which needn't be its own lowest. Rates are Eyring's, with no tunnelling or recrossing. The continuum is that of pure water at 25 °C at every temperature, which is a rough stand-in for a hot or concentrated bath, and its own entropy is counted in the energy. Bringing molecules together costs a gas's entropy here, so a barrier from the separate reactants probably grows too fast with temperature, by roughly 15 kJ/mol in 100 K, and these rates give no reliable activation energy."}, "known_errors": "These calculations missed their check against measurements, in every method. On 31 measured rates of molecules in water, ωB97M-V's barriers are 13 kJ/mol (17%) off on average, which is over a hundredfold in rate. It orders 49 of 53 clearly different pairs of molecules' rates rightly, but its differences are about as far off as the measured ones are large. Against 19 etch rates of Si, Ge and their compounds, each taken as one site's barrier, it's 27 kJ/mol (30%) off, and orders only 16 of 21 clear pairs rightly, so it doesn't predict selectivities. Its 22 activation energies are 30 kJ/mol (51%) too low on average. No molecule tested an oxidation, fluoride's attack on Si, or any bond of Si or Ge but Si–O, and nothing tested HfO₂, ZrO₂, a low-k film or any III–V compound but AlN. For Si–Si and Si–H bonds, ωB97M-V's barriers are 4 kJ/mol (5%) off on average against five etch rates of silicon, in baths with no oxidant. In our own tests, three new searches in place of the one, with an earlier and less thorough way of following them up, moved 102 barriers by 4 kJ/mol (6%) on average, 13 of them by over 10, and by at most 26. Converging and vibrating the structures again in a triple-zeta basis on every atom moved 21 smaller cases' barriers by 1.2 kJ/mol (1.4%) on average, and by at most 4. The forces leave out the grid's response. Adding it, on a finer grid, moved 34 structures' free energies by 0.3 kJ/mol on average (0.4% of a typical barrier), and by at most 3.", "separate_reactants": {"about": "The zero of every level is the cluster alone at 1 mol/L, and the etchant together with its waters at 1 mol/L, each in the continuum. The etchant's waters are arranged as in a further search, for forms with fewer hydrogen bonds, whose softer vibrations lower the free energy. ", "cluster": {"centre": "Si2", "centre's_charge": -0.0, "centre's_neighbours": [{"atoms": "Si2–Si4", "group": "SiH₃, which leaves", "length_ang": 2.346, "bond_order": 1.0, "charge": 0.41}, {"atoms": "Si2–Si1", "group": "SiH₃", "length_ang": 2.346, "bond_order": 1.0, "charge": 0.41, "angle_from_the_leaving_atom": 110}, {"atoms": "Si2–Si3", "group": "SiH₃", "length_ang": 2.346, "bond_order": 1.0, "charge": 0.41, "angle_from_the_leaving_atom": 110}, {"atoms": "Si2–H8", "group": "H", "length_ang": 1.491, "bond_order": 0.96, "charge": -0.09, "angle_from_the_leaving_atom": 109}], "highest_filled_eV": -9.767, "lowest_empty_eV": 1.078}, "etchant_with_its_waters": {"molecules": "HF₂⁻ + 2 H₂O", "highest_filled_eV": -11.267, "imaginary_modes_counted_as_real_per_cm": ["16i", "4i"]}}, "mechanism": "associative: the centre takes a new group, and the bond breaks afterwards", "lowest_path_found": [{"point": "the reactants' complex", "molecules": "Si₄H₁₀ + HF₂⁻ + 2 H₂O", "free_energy_at_25_C_kJ_per_mol": {"ωB97M-V": 39.3, "PBE0-D3(BJ)": 39.4, "r²SCAN-D4": 35.7, "LC-ωPBE-D3(BJ)": 41.0, "CCSD(T)": 43.7, "ωB97M-V in C-PCM": 43.4}, "energy_without_thermal_terms_by_ωB97M-V_kJ_per_mol": -21.1, "centre": "Si2", "centre's_charge": -0.0, "centre's_neighbours": [{"atoms": "Si2–Si4", "group": "SiH₃, which leaves", "length_ang": 2.346, "bond_order": 1.0, "charge": 0.41}, {"atoms": "Si2–Si1", "group": "SiH₃", "length_ang": 2.346, "bond_order": 1.0, "charge": 0.41, "angle_from_the_leaving_atom": 109}, {"atoms": "Si2–Si3", "group": "SiH₃", "length_ang": 2.345, "bond_order": 1.0, "charge": 0.41, "angle_from_the_leaving_atom": 109}, {"atoms": "Si2–H12", "group": "H", "length_ang": 1.487, "bond_order": 0.96, "charge": -0.09, "angle_from_the_leaving_atom": 109}]}, {"point": "saddle 1", "what": "Between the two ends of its descents, Si2–F5 forms.", "unstable_mode_per_cm": "107i", "that_mode_mostly_changes": ["Si2–F5"], "free_energy_at_25_C_kJ_per_mol": {"ωB97M-V": 82.2, "PBE0-D3(BJ)": 85.7, "r²SCAN-D4": 81.7, "LC-ωPBE-D3(BJ)": 89.0, "CCSD(T)": 95.9, "ωB97M-V in C-PCM": 81.3}, "energy_without_thermal_terms_by_ωB97M-V_kJ_per_mol": 19.4, "centre": "Si2", "centre's_charge": 0.2, "centre's_neighbours": [{"atoms": "Si2–Si4", "group": "SiH₃, which leaves", "length_ang": 2.407, "bond_order": 0.9, "charge": 0.26}, {"atoms": "Si2–Si1", "group": "SiH₃", "length_ang": 2.339, "bond_order": 0.99, "charge": 0.39, "angle_from_the_leaving_atom": 96}, {"atoms": "Si2–Si3", "group": "SiH₃", "length_ang": 2.337, "bond_order": 0.99, "charge": 0.39, "angle_from_the_leaving_atom": 96}, {"atoms": "Si2–F5", "group": "F", "length_ang": 2.239, "bond_order": 0.13, "charge": -0.73, "hydrogen_bonds_accepted": 1, "angle_from_the_leaving_atom": 177}, {"atoms": "Si2–H12", "group": "H", "length_ang": 1.485, "bond_order": 0.94, "charge": -0.12, "angle_from_the_leaving_atom": 98}], "other_imaginary_modes_counted_as_real_per_cm": ["17i"]}, {"point": "intermediate 1", "what": "an adduct", "molecules": "Si₄H₁₀F⁻ + HF + 2 H₂O", "free_energy_at_25_C_kJ_per_mol": {"ωB97M-V": 75.3, "PBE0-D3(BJ)": 79.3, "r²SCAN-D4": 75.9, "LC-ωPBE-D3(BJ)": 86.6, "CCSD(T)": 87.8, "ωB97M-V in C-PCM": 73.2}, "energy_without_thermal_terms_by_ωB97M-V_kJ_per_mol": 9.9, "centre": "Si2", "centre's_charge": 0.35, "centre's_neighbours": [{"atoms": "Si2–Si4", "group": "SiH₃, which leaves", "length_ang": 2.48, "bond_order": 0.8, "charge": 0.18}, {"atoms": "Si2–Si1", "group": "SiH₃", "length_ang": 2.342, "bond_order": 0.97, "charge": 0.34, "angle_from_the_leaving_atom": 90}, {"atoms": "Si2–Si3", "group": "SiH₃", "length_ang": 2.342, "bond_order": 0.97, "charge": 0.34, "angle_from_the_leaving_atom": 90}, {"atoms": "Si2–F5", "group": "F", "length_ang": 1.901, "bond_order": 0.26, "charge": -0.68, "hydrogen_bonds_accepted": 1, "angle_from_the_leaving_atom": 176}, {"atoms": "Si2–H12", "group": "H", "length_ang": 1.492, "bond_order": 0.9, "charge": -0.15, "angle_from_the_leaving_atom": 90}]}, {"point": "saddle 2", "what": "Between the two ends of its descents, Si2–Si4 breaks.", "unstable_mode_per_cm": "122i", "that_mode_mostly_changes": ["Si2–Si4"], "free_energy_at_25_C_kJ_per_mol": {"ωB97M-V": 112.0, "PBE0-D3(BJ)": 119.7, "r²SCAN-D4": 115.3, "LC-ωPBE-D3(BJ)": 131.5, "CCSD(T)": 122.8, "ωB97M-V in C-PCM": 113.4}, "energy_without_thermal_terms_by_ωB97M-V_kJ_per_mol": 49.4, "centre": "Si2", "centre's_charge": 0.46, "centre's_neighbours": [{"atoms": "Si2–Si4", "group": "SiH₃, which leaves", "length_ang": 2.763, "bond_order": 0.58, "charge": -0.01}, {"atoms": "Si2–Si1", "group": "SiH₃", "length_ang": 2.344, "bond_order": 0.97, "charge": 0.38, "angle_from_the_leaving_atom": 82}, {"atoms": "Si2–Si3", "group": "SiH₃", "length_ang": 2.337, "bond_order": 0.98, "charge": 0.35, "angle_from_the_leaving_atom": 84}, {"atoms": "Si2–F5", "group": "F", "length_ang": 1.776, "bond_order": 0.36, "charge": -0.66, "hydrogen_bonds_accepted": 1, "angle_from_the_leaving_atom": 177}, {"atoms": "Si2–H12", "group": "H", "length_ang": 1.486, "bond_order": 0.9, "charge": -0.15, "angle_from_the_leaving_atom": 89}]}, {"point": "intermediate 2", "what": "an intermediate with the bond broken and a new group on the centre", "molecules": "Si₃H₇F + SiH₃⁻ + HF + 2 H₂O", "free_energy_at_25_C_kJ_per_mol": {"ωB97M-V": 110.8, "PBE0-D3(BJ)": 122.0, "r²SCAN-D4": 115.6, "LC-ωPBE-D3(BJ)": 129.7, "CCSD(T)": 127.8, "ωB97M-V in C-PCM": 111.8}, "energy_without_thermal_terms_by_ωB97M-V_kJ_per_mol": 66.2, "centre": "Si2", "centre's_charge": 0.67, "centre's_neighbours": [{"atoms": "Si2–Si4", "group": "SiH₃, which leaves", "length_ang": 3.687, "bond_order": 0.05, "charge": 0.01}, {"atoms": "Si2–Si1", "group": "SiH₃", "length_ang": 2.351, "bond_order": 0.97, "charge": 0.37, "angle_from_the_leaving_atom": 81}, {"atoms": "Si2–Si3", "group": "SiH₃", "length_ang": 2.351, "bond_order": 0.97, "charge": 0.37, "angle_from_the_leaving_atom": 78}, {"atoms": "Si2–F5", "group": "F", "length_ang": 1.681, "bond_order": 0.54, "charge": -0.59, "hydrogen_bonds_accepted": 1, "angle_from_the_leaving_atom": 170}, {"atoms": "Si2–H12", "group": "H", "length_ang": 1.482, "bond_order": 0.93, "charge": -0.14, "angle_from_the_leaving_atom": 69}], "imaginary_modes_counted_as_real_per_cm": ["7i", "6i"]}, {"point": "saddle 3", "what": "Between the two ends of its descents, H19 moves from F6 to Si4.", "unstable_mode_per_cm": "486i", "that_mode_mostly_changes": ["F6–H19", "Si4–H19"], "free_energy_at_25_C_kJ_per_mol": {"ωB97M-V": 112.6, "PBE0-D3(BJ)": 122.6, "r²SCAN-D4": 116.2, "LC-ωPBE-D3(BJ)": 129.2, "CCSD(T)": 129.9, "ωB97M-V in C-PCM": 116.7}, "energy_without_thermal_terms_by_ωB97M-V_kJ_per_mol": 67.2, "centre": "Si2", "centre's_charge": 0.67, "centre's_neighbours": [{"atoms": "Si2–Si4", "group": "SiH₃, which leaves", "length_ang": 3.684, "bond_order": 0.05, "charge": 0.06}, {"atoms": "Si2–Si1", "group": "SiH₃", "length_ang": 2.354, "bond_order": 0.97, "charge": 0.37, "angle_from_the_leaving_atom": 81}, {"atoms": "Si2–Si3", "group": "SiH₃", "length_ang": 2.353, "bond_order": 0.97, "charge": 0.37, "angle_from_the_leaving_atom": 78}, {"atoms": "Si2–F5", "group": "F", "length_ang": 1.678, "bond_order": 0.54, "charge": -0.59, "hydrogen_bonds_accepted": 1, "angle_from_the_leaving_atom": 170}, {"atoms": "Si2–H12", "group": "H", "length_ang": 1.482, "bond_order": 0.93, "charge": -0.13, "angle_from_the_leaving_atom": 68}], "other_changing_bonds": [{"atoms": "Si4–H19", "length_ang": 1.843, "bond_order": 0.56}, {"atoms": "F6–H19", "length_ang": 1.155, "bond_order": 0.38}], "other_imaginary_modes_counted_as_real_per_cm": ["8i"]}, {"point": "the products' complex", "molecules": "Si₃H₇F₂⁻ + SiH₄ + 2 H₂O", "free_energy_at_25_C_kJ_per_mol": {"ωB97M-V": -50.7, "PBE0-D3(BJ)": -13.8, "r²SCAN-D4": -31.7, "LC-ωPBE-D3(BJ)": -28.9, "CCSD(T)": -34.9, "ωB97M-V in C-PCM": -44.4}, "energy_without_thermal_terms_by_ωB97M-V_kJ_per_mol": -104.6, "centre": "Si2", "centre's_charge": 0.79, "centre's_neighbours": [{"atoms": "Si2–Si4", "group": "SiH₄, which leaves", "length_ang": 4.274, "bond_order": 0, "charge": 0.58}, {"atoms": "Si2–Si1", "group": "SiH₃", "length_ang": 2.353, "bond_order": 0.96, "charge": 0.33}, {"atoms": "Si2–Si3", "group": "SiH₃", "length_ang": 2.352, "bond_order": 0.96, "charge": 0.33}, {"atoms": "Si2–F5", "group": "F", "length_ang": 1.847, "bond_order": 0.36, "charge": -0.66, "hydrogen_bonds_accepted": 1}, {"atoms": "Si2–F6", "group": "F", "length_ang": 1.799, "bond_order": 0.4, "charge": -0.64, "hydrogen_bonds_accepted": 1}, {"atoms": "Si2–H12", "group": "H", "length_ang": 1.487, "bond_order": 0.91, "charge": -0.17}], "imaginary_modes_counted_as_real_per_cm": ["17i"]}], "barrier": {"at_25_C_kJ_per_mol": {"ωB97M-V": 112.6, "PBE0-D3(BJ)": 122.6, "r²SCAN-D4": 116.2, "LC-ωPBE-D3(BJ)": 131.5, "CCSD(T)": 129.9, "ωB97M-V in C-PCM": 116.7}, "range_over_the_methods_kJ_per_mol": 18.9, "that_range_as_percent_of_ωB97M-V's_barrier": 17, "by_ωB97M-V_it_runs": "from the separate reactants to saddle 3", "its_parts_by_ωB97M-V_kJ_per_mol": {"energy_in_a_vacuum": 36.4, "the_continuum": 30.7, "zero_point_energy": -7.2, "thermal_enthalpy": 2.1, "minus_T_times_entropy": 50.4}, "the_same_rise_by_the_structures'_B3LYP-D4_kJ_per_mol": 128.8}, "rates": [{"celsius": 25, "barrier_by_ωB97M-V_kJ_per_mol": 112.6, "log10_of_the_rate_per_second_with_1_mol_per_L_of_etchant": {"ωB97M-V": -6.9, "PBE0-D3(BJ)": -8.7, "r²SCAN-D4": -7.6, "LC-ωPBE-D3(BJ)": -10.2, "CCSD(T)": -10.0, "ωB97M-V in C-PCM": -7.7}, "log10_of_the_dilute_rate_constant_from_the_separate_reactants_by_ωB97M-V_L_per_mol_s": -6.9}, {"celsius": 80, "barrier_by_ωB97M-V_kJ_per_mol": 122.0, "log10_of_the_rate_per_second_with_1_mol_per_L_of_etchant": {"ωB97M-V": -5.2, "PBE0-D3(BJ)": -6.6, "r²SCAN-D4": -5.7, "LC-ωPBE-D3(BJ)": -8.1, "CCSD(T)": -7.7, "ωB97M-V in C-PCM": -5.8}}], "another_path": {"mechanism": "associative: the centre takes a new group, and the bond breaks afterwards", "points": ["the reactants' complex", "saddle 1", "intermediate 1", {"point": "saddle 4", "what": "Between the two ends of its descents, Si2–Si4 breaks and H19 moves from F6 to Si4.", "unstable_mode_per_cm": "115i", "that_mode_mostly_changes": ["Si4–H19", "F6–H19", "Si2–Si4"], "free_energy_at_25_C_kJ_per_mol": {"ωB97M-V": 114.8, "PBE0-D3(BJ)": 126.8, "r²SCAN-D4": 117.5, "LC-ωPBE-D3(BJ)": 134.9, "CCSD(T)": 130.8, "ωB97M-V in C-PCM": 118.3}, "energy_without_thermal_terms_by_ωB97M-V_kJ_per_mol": 57.5, "centre": "Si2", "centre's_charge": 0.65, "centre's_neighbours": [{"atoms": "Si2–Si4", "group": "SiH₃, which leaves", "length_ang": 3.44, "bond_order": 0.11, "charge": -0.07}, {"atoms": "Si2–Si1", "group": "SiH₃", "length_ang": 2.355, "bond_order": 0.97, "charge": 0.38, "angle_from_the_leaving_atom": 77}, {"atoms": "Si2–Si3", "group": "SiH₃", "length_ang": 2.351, "bond_order": 0.98, "charge": 0.36, "angle_from_the_leaving_atom": 74}, {"atoms": "Si2–F5", "group": "F", "length_ang": 1.682, "bond_order": 0.53, "charge": -0.6, "hydrogen_bonds_accepted": 1, "angle_from_the_leaving_atom": 176}, {"atoms": "Si2–H12", "group": "H", "length_ang": 1.478, "bond_order": 0.93, "charge": -0.13, "angle_from_the_leaving_atom": 82}], "other_changing_bonds": [{"atoms": "Si4–H19", "length_ang": 1.937, "bond_order": 0.42}, {"atoms": "F6–H19", "length_ang": 1.086, "bond_order": 0.46}]}, "the products' complex"], "barrier_at_25_C_kJ_per_mol": {"ωB97M-V": 114.8, "PBE0-D3(BJ)": 126.8, "r²SCAN-D4": 117.5, "LC-ωPBE-D3(BJ)": 134.9, "CCSD(T)": 130.8, "ωB97M-V in C-PCM": 118.3}}, "net_reaction": {"about": "That bond's reaction with the neutral reagent, between separate molecules in the continuum with no explicit water, each at 1 mol/L but for water, which is pure. Against eight measured equilibria, ωB97M-V's net reactions are 28 kJ/mol (109%) too favourable for the four in which HF replaces a borate's OH, and 6 (47%) off on average for the rest. Against the NBS tables (Wagman et al., J. Phys. Chem. Ref. Data 11, Suppl. 2, 1982), ωB97M-V in SMD hydrates a lone HF 14 kJ/mol (43%) too weakly, and a water 4 kJ/mol (16%) too strongly, which by itself makes the side with HF too high.", "smiles": "F + [SiH3][SiH]([SiH3])[SiH3] >> F[SiH]([SiH3])[SiH3] + [SiH4]", "free_energy_at_25_C_kJ_per_mol": {"ωB97M-V": -92.4, "PBE0-D3(BJ)": -68.5, "r²SCAN-D4": -85.0, "LC-ωPBE-D3(BJ)": -76.4, "CCSD(T)": -84.6, "ωB97M-V in C-PCM": -93.7}, "energy_without_thermal_terms_by_ωB97M-V_kJ_per_mol": -83.6}, "other_saddles_or_held_points": {"about": "These are the structures' own B3LYP-D4 energies, with no thermal terms, above the reactants' complex. None is on the paths above.", "list": [{"between": ["the reactants' complex", "intermediate 2"], "is_a_saddle": true, "energy_kJ_per_mol": 117.7, "changing_bonds_ang": ["Si–Si 3.54", "F–H 1.01", "F–H 1.95", "O–H 1.42"]}]}, "starts_in_the_search": 8952, "series": ["Si–SiH₃, with H or SiH₃ on the centre, in which what changes is the number of SiH₃ groups on the centre", "SiH–SiH₃, with SiH₃ or GeH₃ on the centre, in which what changes is the number of GeH₃ groups on the centre", "MH with three M′H₃ groups, one of which leaves, in which what changes is the elements M and M′", "SiH–SiH₃, with SiH₃ or OSiH₃ on the centre, in which what changes is the number of OSiH₃ groups on the centre", "SiH(SiH₃)₂–SiH₃ with each etchant"], "structures_ang": {"the separate cluster": ["Si -0.854 -2.035 -0.219", "Si -0.554 0.232 0.304", "Si -0.176 1.452 -1.663", "Si 1.281 0.477 1.745", "H 0.366 -2.557 -0.890", "H -1.093 -2.835 1.012", "H -2.010 -2.222 -1.136", "H -1.780 0.748 0.977", "H 1.048 0.942 -2.337", "H 0.017 2.896 -1.365", "H -1.322 1.314 -2.602", "H 1.491 1.907 2.096", "H 1.077 -0.292 3.001", "H 2.510 -0.028 1.078"], "the reactants' complex": ["Si -2.295 0.368 -0.398", "Si -0.039 0.506 -1.023", "Si 0.976 2.308 0.084", "Si 0.097 0.848 -3.340", "F 2.357 -1.302 2.038", "F 1.753 -3.141 0.820", "O -0.040 -0.553 2.934", "O -0.933 -2.727 1.336", "H -2.941 -0.835 -0.986", "H -3.007 1.573 -0.903", "H -2.452 0.321 1.079", "H 0.670 -0.753 -0.670", "H 0.818 2.182 1.558", "H 2.427 2.379 -0.230", "H 0.338 3.580 -0.347", "H -0.603 2.109 -3.699", "H -0.542 -0.271 -4.083", "H 1.513 0.955 -3.782", "H 2.069 -2.243 1.408", "H 0.881 -0.737 2.624", "H -0.239 0.340 2.618", "H -0.784 -1.931 1.891", "H -0.024 -2.976 1.069"], "saddle 1": ["Si -1.512 0.298 1.183", "Si -0.850 0.825 -0.998", "Si 0.911 -0.360 -1.975", "Si -2.620 -0.380 -2.097", "F 0.791 2.029 -0.064", "F 1.882 1.660 3.828", "O 2.282 0.885 1.592", "O 1.781 -1.836 1.484", "H -2.994 0.398 1.313", "H -0.912 1.121 2.265", "H -1.163 -1.127 1.454", "H -1.170 2.177 -1.522", "H 1.091 0.110 -3.379", "H 0.556 -1.806 -2.056", "H 2.232 -0.263 -1.302", "H -2.785 -1.778 -1.589", "H -3.964 0.259 -1.939", "H -2.425 -0.525 -3.575", "H 2.038 1.321 2.864", "H 1.674 1.345 0.915", "H 2.092 -0.080 1.525", "H 0.838 -2.014 1.340", "H 2.226 -2.259 0.733"], "intermediate 1": ["Si -1.300 -0.099 1.482", "Si -0.389 -1.468 -0.186", "Si 1.689 -0.855 -1.077", "Si 0.759 -2.832 1.537", "F -1.324 -0.530 -1.551", "F -2.974 3.288 -1.448", "O 0.871 2.725 0.125", "O -0.933 2.046 -1.836", "H -0.209 0.381 2.378", "H -2.055 1.103 1.027", "H -2.232 -0.888 2.341", "H -1.108 -2.685 -0.662", "H 2.388 0.018 -0.086", "H 2.569 -2.042 -1.280", "H 1.668 -0.105 -2.366", "H 1.895 -2.192 2.285", "H -0.136 -3.342 2.632", "H 1.369 -4.085 0.973", "H -2.118 2.758 -1.598", "H 1.445 3.455 -0.156", "H 1.486 2.008 0.350", "H -0.266 2.273 -1.142", "H -1.093 1.069 -1.742"], "saddle 2": ["Si 1.217 -1.909 -2.200", "Si 0.006 -0.556 -0.718", "Si 0.405 1.745 -0.655", "Si 2.366 -0.693 0.713", "F -1.472 -0.489 -1.700", "F -0.131 -0.149 2.749", "O -3.488 1.013 -0.500", "O -2.568 1.324 2.143", "H 2.225 -1.084 -2.919", "H 1.945 -3.007 -1.506", "H 0.344 -2.540 -3.231", "H -0.698 -1.213 0.414", "H 0.207 2.271 0.724", "H -0.460 2.554 -1.563", "H 1.819 2.017 -1.036", "H 2.832 0.340 1.713", "H 3.446 -0.614 -0.333", "H 2.686 -1.992 1.414", "H 0.282 -0.390 1.924", "H -2.825 0.466 -0.963", "H -3.145 1.095 0.416", "H -3.232 0.988 2.764", "H -1.761 0.821 2.351"], "intermediate 2": ["Si 0.224 -1.720 -0.862", "Si 0.193 -0.415 1.094", "Si -0.449 1.831 0.827", "Si 3.173 1.030 -0.526", "F -0.998 -1.095 2.066", "F 4.893 -0.516 -2.443", "O -2.933 0.013 -1.201", "O -3.683 -1.030 1.269", "H 0.107 -0.865 -2.068", "H 1.493 -2.489 -0.947", "H -0.906 -2.688 -0.851", "H 1.397 -0.597 1.939", "H 0.482 2.733 1.553", "H -1.815 2.028 1.386", "H -0.466 2.211 -0.607", "H 3.631 1.253 0.897", "H 1.808 0.403 -0.242", "H 2.707 2.423 -0.883", "H 4.261 0.055 -1.735", "H -2.909 -0.743 -1.806", "H -3.225 -0.367 -0.341", "H -4.177 -0.376 1.788", "H -2.808 -1.079 1.696"], "saddle 3": ["Si 0.074 -1.526 -0.993", "Si -0.068 -0.489 1.115", "Si -0.381 1.843 1.101", "Si 3.266 0.707 0.102", "F -1.458 -1.115 1.817", "F 5.079 -1.207 -1.326", "O -3.755 -1.146 0.166", "O -3.130 1.098 -1.361", "H 0.031 -0.499 -2.066", "H 1.332 -2.306 -1.120", "H -1.077 -2.451 -1.182", "H 0.986 -0.936 2.056", "H 0.617 2.508 1.978", "H -1.740 2.172 1.611", "H -0.245 2.379 -0.275", "H 3.447 0.934 1.584", "H 1.792 0.308 0.082", "H 3.134 2.127 -0.397", "H 4.384 -0.466 -0.775", "H -3.691 -1.957 -0.362", "H -3.049 -1.233 0.832", "H -3.298 0.277 -0.845", "H -2.249 0.978 -1.744"], "the products' complex": ["Si -0.742 -1.071 -1.447", "Si 0.525 -1.207 0.531", "Si -0.057 0.106 2.394", "Si 0.524 2.872 -0.745", "F -0.719 -2.436 1.124", "F 1.764 -0.032 -0.036", "O -3.352 -2.091 1.593", "O 3.093 -0.162 -2.387", "H -0.968 -2.427 -2.028", "H -2.092 -0.511 -1.156", "H -0.144 -0.231 -2.522", "H 1.570 -2.256 0.664", "H 0.779 1.323 2.588", "H 0.025 -0.688 3.655", "H -1.473 0.562 2.281", "H -0.543 1.968 -0.255", "H 1.117 2.336 -1.991", "H -0.079 4.200 -1.035", "H 2.456 0.147 -3.048", "H -2.392 -2.208 1.416", "H -3.468 -1.131 1.653", "H 2.604 -0.105 -1.537", "H 1.570 3.041 0.290"], "saddle 4": ["Si 1.002 -1.519 -2.395", "Si -0.346 -0.612 -0.691", "Si -0.537 1.728 -0.555", "Si 2.794 0.566 0.075", "F -1.895 -1.095 -1.138", "F 1.049 0.174 2.478", "O -1.665 0.229 3.097", "O -3.555 -0.405 1.073", "H 1.301 -0.514 -3.445", "H 2.272 -2.081 -1.871", "H 0.229 -2.628 -3.023", "H -0.174 -1.314 0.598", "H -0.545 2.214 0.845", "H -1.832 2.118 -1.184", "H 0.550 2.406 -1.305", "H 3.420 1.914 0.352", "H 2.700 0.617 -1.428", "H 3.975 -0.360 0.251", "H 1.523 0.264 1.505", "H -2.239 -0.010 2.339", "H -0.746 0.187 2.766", "H -3.173 -0.752 0.247", "H -4.107 -1.128 1.410"]}, "run_times": ["search by a learned potential (OrbMol-v2) plus a model of solvation, 4 runs (9 to 23 atoms): 21 to 1,313 s each on 16 vCPUs (AMD EPYC).", "convergence of saddles, with the descents to their ends, by B3LYP-D4 in C-PCM water, in PySCF, 5 runs (23 atoms): 433 to 2,464 s each on 8 vCPUs (AMD EPYC).", "relaxation of the lowest candidates by B3LYP-D4 in C-PCM water, in PySCF, 6 runs (23 atoms): 27 to 508 s each on 8 vCPUs (AMD EPYC, Intel Xeon).", "vibrations by B3LYP-D4 in C-PCM water, in PySCF, 9 runs (14 to 23 atoms): 98 to 713 s each on 16 vCPUs (AMD EPYC, Intel Xeon).", "def2-TZVPD single points in PySCF, in four functionals in SMD water, and in ωB97M-V also in C-PCM and a vacuum, 17 runs (2 to 23 atoms): 11 to 647 s each on 4 vCPUs (AMD EPYC, Intel Xeon).", "relaxation of the lowest candidates by B3LYP-D4 in C-PCM water, in PySCF, 5 runs (2 to 14 atoms): 12 to 82 s each on 4 vCPUs (AMD EPYC).", "vibrations by B3LYP-D4 in C-PCM water, in PySCF, 4 runs (2 to 11 atoms): 7 to 182 s each on 4 vCPUs (AMD EPYC).", "search by a learned potential (OrbMol-v2) plus a model of solvation, 2 runs (2 to 5 atoms): 11 to 16 s each on 4 vCPUs (AMD EPYC)."]}